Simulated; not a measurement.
{"formula": "C12H16Br4CuN2", "space_group": "P-1", "property": "band gap", "method": {"name": "HSE06, without phonons or spin–orbit coupling", "program": "dft", "known_error": "In our tests on 44 magnetic insulators of 3d metals, HSE06 missed the measured gap, mostly an edge of absorption, by 0.7 eV on average, and was usually too wide."}, "notes": ["Coordinates of k are in the reciprocal axes of the conventional cell.", "The remaining notes are on the crystal's structure and ground state.", "r²SCAN binds monovalent Cu in halides too weakly against divalent Cu and the metal, by 0.3 to 0.5 eV for each Cu atom in our tests against measurement. So it makes the real CuCl, CuBr and CuI unstable, and halides with less Cu too stable.", "r²SCAN+rVV10 can choose the wrong magnetic order, or give one to a crystal that really has none."], "caution": "The crystal's structure or ground state is in some doubt; see the notes after the results.", "values": {"band_gap_eV": 2.27, "gap_type": "indirect, but nearly direct", "valence_top_at": "Γ", "conduction_bottom_at": "zone-boundary point k = (0.5, 0, 0)", "least_direct_gap_eV": 2.28, "least_direct_gap_at": "zone-boundary point k = (0, 0, 0.5)", "sizes_of_the_largest_moments_within_atomic_spheres_μB": {"Cu": 0.6}}, "structure": {"cell": {"a": 8.043, "b": 9.334, "c": 12.69, "alpha": 98.11, "beta": 92.02, "gamma": 114.48}, "sites": [["N", "2i", 0.1723, 0.278, 0.3992], ["N", "2i", 0.2549, 0.7058, 0.1166], ["H", "2i", 0.0448, 0.0718, 0.2875], ["H", "2i", 0.1322, 0.3406, 0.3516], ["H", "2i", 0.1791, 0.976, 0.0047], ["H", "2i", 0.1328, 0.6627, 0.1495], ["H", "2i", 0.1386, 0.9109, 0.399], ["H", "2i", 0.154, 0.152, -0.0089], ["H", "2i", 0.1866, 0.4892, 0.018], ["H", "2i", 0.3017, 0.0412, 0.6752], ["H", "2i", 0.2704, 0.1476, 0.1093], ["H", "2i", 0.2907, 0.8973, 0.5637], ["H", "2i", 0.3024, 0.4812, 0.5131], ["H", "2i", 0.3717, 0.9524, 0.8651], ["H", "2i", 0.415, 0.3412, 0.6319], ["H", "2i", 0.3289, 0.9253, 0.2123], ["H", "2i", 0.4954, 0.0743, 0.6061], ["H", "2i", 0.4759, 0.5937, 0.9297], ["Cu", "2i", 0.1214, 0.5173, 0.7326], ["C", "2i", 0.1259, 0.1227, 0.3644], ["C", "2i", 0.1802, 0.0373, 0.4267], ["C", "2i", 0.2467, 0.1059, 0.0229], ["C", "2i", 0.2739, 0.3562, 0.4925], ["C", "2i", 0.2863, 0.1134, 0.5249], ["C", "2i", 0.2899, 0.6108, 0.0396], ["C", "2i", 0.3339, 0.2764, 0.5565], ["C", "2i", 0.3452, 0.0245, 0.5954], ["C", "2i", 0.3716, 0.8591, 0.1506], ["C", "2i", 0.422, 0.1707, 0.9737], ["C", "2i", 0.4651, 0.0764, 0.8933], ["C", "2i", 0.4512, 0.6705, 0.9933], ["Br", "2i", 0.0261, 0.7021, 0.8352], ["Br", "2i", 0.1426, 0.2945, 0.8012], ["Br", "2i", 0.1555, 0.6291, 0.3821], ["Br", "2i", 0.4271, 0.6879, 0.7155]], "relaxed_in": "r²SCAN+rVV10", "starting_structure": "a measured one from the Crystallography Open Database"}, "ground_state": {"method": "r²SCAN+rVV10", "program": "dft", "energy_above_hull_meV_per_atom": 140, "band_gap_eV": 0.86, "magnetic_order": "antiferromagnetic", "kind_of_order_is_decided_in_this_method": false}, "notes_on_the_results": {"notes": ["The remaining notes are on the crystal's structure and ground state.", "Its volume ends 9% smaller than in the measured structure from which it began. The calculation leaves out thermal and zero-point expansion.", "The magnetic order is undecided, since the lowest states are too close to rank with confidence."]}, "run_times": {"this_property": ["HSE06 single point with band energies (70 atoms, 8 k-points, bands at 4 k-points, spin-polarised): 2.1 min on 32 vCPUs (Intel Xeon)."]}}